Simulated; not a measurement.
{"formula": "NiRh6Ir2", "space_group": "P-1", "property": "plasma frequency and Fermi velocity", "method": {"name": "r²SCAN", "program": "The DFT code and BoltzTraP2 26.3.1", "known_error": "In our tests on 28 metals, its plasma frequencies missed the measured ones by 13% in the median and were mostly too high, most of all in the magnets Fe and FeSn, at 1.7 and 2.6 times the measured."}, "notes": ["BoltzTraP2 interpolated the bands from 16170 irreducible k-points. The sums over the Fermi surface are at 300 K, without spin–orbit coupling. The plasma frequency is Drude's, unscreened. All electrons are taken to have one mean free path λ, which isn't calculated. Correlations that make electrons heavier are left out.", "These are the figures of the magnetic order that is given, and can change much with that order.", "The remaining notes are on the crystal's structure and ground state.", "r²SCAN can give a metal moments that are too large, or that the real one lacks, and can choose the wrong order."], "caution": "The crystal's structure or ground state is in some doubt; see the notes after the results.", "values": {"plasma_frequency_eV": 4.49, "rms_fermi_velocity_1e5_m_per_s": 2.85, "resistivity_times_mean_free_path_1e-16_ohm_m2": 7.95, "lowest_plasma_frequency_eV": 4.05, "highest_plasma_frequency_eV": 4.88, "resistivity_times_mean_free_path_along_best_axis_1e-16_ohm_m2": 6.59, "resistivity_times_mean_free_path_along_worst_axis_1e-16_ohm_m2": 9.58, "spin_polarisation_of_current_percent": -15}, "structure": {"cell": {"a": 4.646, "b": 4.653, "c": 6.709, "alpha": 96.59, "beta": 96.65, "gamma": 119.94}, "sites": [["Ni", "1a", 0, 0, 0], ["Rh", "2i", 0.1117, 0.4395, 0.3296], ["Rh", "2i", 0.2197, 0.2184, 0.6708], ["Rh", "2i", 0.3356, 0.6724, 0.9984], ["Ir", "2i", 0.4374, 0.1069, 0.3301]], "relaxed_in": "r²SCAN", "starting_structure": "a calculated one from the Alexandria database"}, "ground_state": {"method": "r²SCAN", "program": "dft", "energy_above_hull_meV_per_atom": 54, "magnetic_order": "ferromagnetic", "kind_of_order_is_decided_in_this_method": false}, "notes_on_the_results": {"notes": ["The plasma frequency is 4.88 eV at 2° from [111], 4.49 at 26° from [11−1] and 4.05 at 18° from a, with a root mean square of 4.49.", "The resistivity times λ is 6.59 × 10⁻¹⁶ Ω m² at 19° from the normal to the ab plane, 8.23 at 22° from [110] and 9.58 at 20° from a, with a harmonic mean of 7.95.", "The mean plasma frequency is 2.92 eV for the majority spin and 3.41 eV for the minority spin, which add in squares. In these sums the two spins have 0.65 and 0.64 states per eV and atom, with root-mean-square velocities of 2.61 and 3.07 × 10⁵ m/s. With one relaxation time, the current's spin polarisation is 15%, in favour of the minority spin.", "The remaining notes are on the crystal's structure and ground state.", "The magnetic order is undecided, since the lowest states are too close to rank with confidence."]}, "run_times": {"this_property": ["r²SCAN single point with band energies, 65 runs (9 atoms, 880 k-points, spin-polarised): from 40 s (bands at 401 k-points) to 2.7 min (bands at 462 k-points) on 16 vCPUs, summing to 72 min.", "BoltzTraP2, band interpolation and Boltzmann transport, 3 runs (9 atoms): from 9 s (24 bands, 304 irreducible k-points) to 49 s (25 bands, 2,404 irreducible k-points) on 4 vCPUs (AMD EPYC), summing to 73 s.", "BoltzTraP2, band interpolation and Boltzmann transport, 2 runs (9 atoms, 25 bands): 3.0 min (7,570 irreducible k-points) and 14 min (16,170 irreducible k-points) on 32 vCPUs.", "Together these used 28 vCPU-hours."]}}